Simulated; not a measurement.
{"formula": "Cu2GeSe3", "space_group": "Imm2", "property": "dilute substitutional solute", "of": {"solute": "Hf"}, "method": {"name": "r²SCAN supercell, relaxed in a fixed cell and corrected for its strain", "program": "dft", "known_error": "In pure non-magnetic metals, plain r²SCAN missed 22 measured heats of solution by 0.13 eV on average and up to 0.5, 32 changes of volume by 0.6 Å³ and up to 3.8, with transition metals' the worst, and 18 bindings with a vacancy by 0.07 eV and up to 0.2, and all three heats at saturation were 0.3 to 0.7 eV too high; no compound was checked."}, "notes": ["One atom of Hf took the place of one of Ge or Cu or Se in a supercell of 48 atoms that repeats every 9.7 Å, and the atoms were relaxed in the fixed cell. Each of four unlike sites was calculated.", "An element's sites are numbered in the order in which the structure lists them.", "The remaining notes are on the crystal's structure and ground state.", "r²SCAN puts Cu's and Ag's filled d levels too high, so such a compound's gap is typically 0.6 to 1.1 eV too narrow, and can close."], "values": {"replaces": "Ge", "heat_of_solution_from_its_element_eV": -2.41, "chemical_potential_of_the_replaced_atom_for_that_heat_from_its_element_eV": 0.0, "heat_of_solution_at_saturation_eV": 1.31, "change_of_volume_Å3_per_solute_atom": 7.0}, "structure": {"cell": {"a": 3.986, "b": 11.727, "c": 5.537}, "sites": [["Cu", "4d", 0, 0.3327, 0], ["Ge", "2a", 0, 0, 0.0293], ["Se", "2b", 0, 0.5, 0.255], ["Se", "4d", 0, 0.1699, 0.2629]], "relaxed_in": "r²SCAN", "starting_structure": "a calculated one from the Materials Project"}, "ground_state": {"method": "r²SCAN", "program": "dft", "energy_above_hull_meV_per_atom": 12, "magnetic_order": "none"}, "notes_on_the_results": {"notes": ["Its heat of solution on Ge is −2.41 eV, counted from hcp Hf (space group P6_3/mmc), so dissolving it gives off heat. That is for the growth of the host that favours the solute most, with a chemical potential, counted from the element at 0 K, of 0.00 eV for Ge, in equilibrium with elemental Ge. The heat would be −0.56 eV on Cu, 0.68 eV on Se1 and 1.64 eV on Se2, in the growth that favours each. At saturation the heat on Ge is 1.31 eV, with chemical potentials, counted from the elements at 0 K, of −3.71 eV for Hf and 0.00 eV for Ge, in equilibrium with solid GeSe₂ from the Materials Project and solid HfSe₂ from the Materials Project. The higher the heat at saturation, the less dissolves.", "With the Hf on Ge, relaxing moves the nearest atoms: 4 Se by 0.01 to 0.18 Å outwards. The Hf ends 0.18 Å off the site, and as nearest neighbours has 4 Se at 2.49 to 2.58 Å. By the cell's stress and the host's bulk modulus, each atom of Hf would swell the crystal by 7.0 Å³, or 33% of a mean atom's volume. This state has no moments, and no run started with one on the solute.", "On Cu the Hf would change the volume by +25.7 Å³, and has 4 Se at 2.47 to 2.59 Å.", "With the Hf on Se1, a check fails. Of the 19 atoms over 5.5 Å away, it moves 1 by more than the 0.5 Å that is allowed. The largest such move is Cu's 0.52 Å, so the supercell may be too small for it, or the crystal unstable. With the Hf on Se2, a check fails. Of the 19 atoms over 5.5 Å away, it moves 1 by more than the 0.5 Å that is allowed. The largest such move is Cu's 1.12 Å, so the supercell may be too small for it, or the crystal unstable. That bears only on a much dearer site's figure.", "No site between the atoms was calculated. Each cell was relaxed again after the Hf had been pushed 0.3 Å off its place, so that no symmetry could hold it. That lowered the cell's energy by 0.03 eV for the lone Hf on Cu and 0.72 eV for the lone Hf on Se1, and the results above are for those forms. A lower form may still have been missed. Zero-point motion and the entropy of vibrations are left out."]}, "run_times": {"this_property": ["Choice of a supercell: 2 s on 16 vCPUs (Intel Xeon).", "r²SCAN single point (6 atoms, 1,152 k-points): 34 s on 16 vCPUs (AMD EPYC).", "r²SCAN single point, 14 runs: from 32 s (6 atoms, 1,152 k-points) to 5.5 min (48 atoms, 144 k-points) on 16 vCPUs (AMD EPYC), summing to 28 min.", "r²SCAN relaxation in a fixed cell, 14 runs (48 atoms, 16 k-points): from 37 s (5 steps) to 5.2 min (21 steps) on 16 vCPUs (AMD EPYC), summing to 24 min.", "Together these used 14 vCPU-hours.", "Its runs, timed or not, include those on the perfect crystal, but not any shared ones behind its elements' energies and its competing phases."]}}